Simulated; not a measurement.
{"formula": "Y5PtSb2", "space_group": "Pnma", "property": "magnetic moments under pressure", "method": {"name": "r²SCAN+rVV10, from cells of slightly less and more volume with the shape and atoms relaxed, at 0 K", "program": "dft", "known_error": "In our tests of r²SCAN on three strongly magnetic metals, the net moment's fall with pressure was within 12% of the measured one in two of them, but three times too small in YFe₂, and in 29 crystals whose d ln m/d ln V was 1 or more, another meta-GGA found no magnetic order in half, and typically differed by a factor of two in the rest."}, "notes": ["The values leave out spin–orbit coupling."], "caution": "The crystal's structure or ground state is in some doubt; see the notes after the results.", "values": {"log_moment_slope_with_log_volume": 1.56, "hydrostatic_bulk_modulus_GPa": 67.9}, "structure": {"cell": {"a": 12.261, "b": 8.846, "c": 7.988}, "sites": [["Y", "4c", -0.0002, 0.25, 0.0461], ["Y", "4c", 0.2118, 0.25, 0.3319], ["Y", "4c", 0.3053, 0.25, 0.8622], ["Y", "8d", 0.0712, 0.0437, 0.6799], ["Pt", "4c", 0.4883, 0.25, 0.0777], ["Sb", "8d", 0.1732, 0.5072, 0.0606]], "relaxed_in": "r²SCAN+rVV10", "starting_structure": "a calculated one from the Materials Cloud three-dimensional crystals database, as copied in the data set Massive Atomic Diversity"}, "ground_state": {"method": "r²SCAN+rVV10", "program": "dft", "energy_above_hull_meV_per_atom": 0, "magnetic_order": "ferromagnetic", "kind_of_order_is_decided_in_this_method": false}, "notes_on_the_results": {"notes": ["With 2% less and more volume (steps of 0.02 in ln V), and the shape and atoms relaxed, in the same magnetic order, the pressure changes by +1.42 and −1.30 GPa, which is a bulk modulus of 67.9 GPa. Each 1% of volume changes a by 0.46%, b by 0.18% and c by 0.36%.", "The integral of the spin density's size, which is 0.17 μB per atom, changes by −3.22% when squeezed and by +3.04% when stretched, so d ln m/d ln V is 1.56. The net moment changes by −0.037 and +0.038 μB per formula unit.", "The remaining notes are on the crystal's structure and ground state.", "The magnetic order is undecided, since a rougher run with opposed spins, which are slight within the atomic spheres, ended near or below parallel spins and wasn't followed up. DFT often gives a metal weak moments that the real one lacks, so this one's may not be real."]}, "run_times": {"this_property": ["r²SCAN+rVV10 relaxation in a fixed cell, 6 runs (32 atoms, 96 k-points, spin-polarised): from 2.7 min to 4.2 min (both of those: 3 steps) on 16 vCPUs, summing to 21 min."]}}